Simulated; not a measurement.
{"formula": "BiScSe3", "space_group": "R3m", "property": "Raman spectrum", "method": {"name": "harmonic modes at Γ, from force constants by displacements in r²SCAN+rVV10, and Born charges and Raman tensors by perturbation theory in r²SCAN, with Placzek's formula for a powder's areas at 532 nm and 300 K, off resonance", "program": "The DFT code, with our own scripts for the modes, their symmetries and their areas", "known_error": "In our tests on 40 insulators, half of 110 measured Raman lines were met within 1.4%, and nine in ten within 7%; the line of largest area was the one that is measured strongest in 8 of 10 crystals (whose spectra we took from memory), and no efficiency was set against a measured one."}, "notes": ["Strongest means of largest area. Widths aren't calculated, and a narrow line may stand taller.", "Only a few kinds of bond are examined in naming a mode's motion, so it may also stretch others.", "The vibrations are calculated without spin–orbit coupling, which can shift them with such heavy atoms.", "Stability away from Γ wasn't calculated.", "The remaining notes are on the crystal's structure and ground state.", "Without spin–orbit coupling, the gap in r²SCAN+rVV10 of a compound of Pb, Bi or Po can be far wider than the real one, as it is in PbTe and Bi₂Te₃.", "With spin–orbit coupling a gap in r²SCAN+rVV10 is usually too narrow, so it needn't be nearer the real one than the gap without."], "caution": "Some of these results are doubtful; see the notes after them.", "structure": {"cell": {"a": 3.987, "c": 28.801}, "sites": [["Sc", "3a", 0, 0, 0], ["Bi", "3a", 0, 0, 0.2025], ["Se", "3a", 0, 0, 0.3784], ["Se", "3a", 0, 0, 0.6088], ["Se", "3a", 0, 0, 0.8137]], "relaxed_in": "r²SCAN+rVV10", "starting_structure": "a guess, made by putting other elements into a structure that a learned potential had relaxed, and scaling its cell"}, "values": {"lines_allowed_by_symmetry": 8, "strongest_line_cm-1": 88, "strongest_line_percent_of_area": 43, "strongest_line_efficiency_1e-9_per_cm_per_sr": 13000, "total_efficiency_1e-9_per_cm_per_sr": 29000, "lines": [{"frequency_cm-1": 49, "symmetry": "E", "area_percent_of_strongest": null, "kinetic_energy_and_motion": "Se 47%, Bi 38%, Sc 15%"}, {"frequency_cm-1": 88, "symmetry": "A1", "area_percent_of_strongest": 100, "kinetic_energy_and_motion": "Se 63%, Bi 27%"}, {"frequency_cm-1": 108, "symmetry": "E", "area_percent_of_strongest": 37, "kinetic_energy_and_motion": "Se 85%; stretches Bi–Se and Sc–Se"}, {"frequency_cm-1": 143, "symmetry": "E", "area_percent_of_strongest": 47, "kinetic_energy_and_motion": "Se 89%; stretches Bi–Se"}, {"frequency_cm-1": 166, "symmetry": "A1", "area_percent_of_strongest": 5, "kinetic_energy_and_motion": "Se 99%; stretches Bi–Se"}, {"frequency_cm-1": 201, "symmetry": "A1", "area_percent_of_strongest": 13, "kinetic_energy_and_motion": "Se 69%, Bi 30%; stretches Bi–Se"}, {"frequency_cm-1": 202, "symmetry": "E", "area_percent_of_strongest": 6, "kinetic_energy_and_motion": "Sc 68%, Se 32%; stretches Sc–Se"}, {"frequency_cm-1": 265, "symmetry": "A1", "area_percent_of_strongest": 23, "kinetic_energy_and_motion": "Sc 80%, Se 19%; stretches Sc–Se"}], "optical_modes_by_where_symmetry_allows_them": {"Raman and infrared": "4A1 + 4E"}, "mean_electronic_permittivity": 10.49}, "ground_state": {"method": "r²SCAN+rVV10", "program": "dft", "energy_above_hull_meV_per_atom": 42, "magnetic_order": "none"}, "notes_on_the_results": {"notes": ["Its lines under 50 cm⁻¹ aren't counted among the strongest, in the shares or in the efficiencies. They lie close to the laser's own line, and their areas go nearly as the inverse square of an unsure frequency. As calculated, and in percent of the strongest line above 50 cm⁻¹, the area is 16 at 49 cm⁻¹.", "In the vibration at 88 cm⁻¹, with the largest move of an atom taken as 0.1 Å, the first-order changes of length include +0.01 to +0.02 Å for Sc–Se (2.64 to 2.84 Å long) and 0.00 to +0.06 Å for Bi–Se (2.80 to 3.12 Å long, and changing most at 3.12).", "For the three strongest lines above 50 cm⁻¹, the sites with at least 15% of the kinetic energy are: Se1 (42%) and Bi (27%) in the A1 line at 88 cm⁻¹; Se3 (66%) and Se2 (19%) in the E line at 143 cm⁻¹; Se2 (52%) and Se1 (19%) in the E line at 108 cm⁻¹. An element's sites are numbered in the structure's order.", "With a least direct gap of only 1.45 eV in r²SCAN+rVV10, the Raman strengths are rough, and in our test a gap of 1.2 eV gave ZnO the wrong strongest line. They grow fast as a gap narrows, so any error in the gap shows in them, and a laser of 2.33 eV that is near the real gap, or above it, gives other strengths, by resonance.", "Polar modes are given at their transverse frequencies, with only the Raman area that is scattered within about 15 cm⁻¹ of those. Their longitudinal and oblique waves scatter at other frequencies, up to 279 cm⁻¹, and are left out of the lines, the total and the shares."]}, "run_times": {"this_property": ["r²SCAN+rVV10 finite-difference Γ-point phonons with their ground state (5 atoms, 242 k-points): 37 s on 16 vCPUs (AMD EPYC).", "r²SCAN DFPT permittivity and Born charges with their ground state (5 atoms, 242 k-points, further k-points of its own for the field's response): 29 s on 16 vCPUs (AMD EPYC).", "r²SCAN DFPT Raman tensors and χ⁽²⁾ with their ground state (5 atoms, 6×6×6 k-mesh, 9×9×9 k-mesh for the density and further k-points of its own for the field's response): 3.4 min on 16 vCPUs (AMD EPYC).", "Together these used 72 vCPU-minutes."]}}